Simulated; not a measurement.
{"formula": "Cs2CdZrS4", "space_group": "Fddd", "property": "spin–orbit splittings at the band edges", "method": {"name": "r²SCAN with spin–orbit coupling", "program": "dft", "known_error": "In our tests on 11 semiconductors with no atom heavier than tellurium, r²SCAN's split-off energies were typically 5% under the measured ones (in Carrier and Wei, arXiv:cond-mat/0403409), while its gaps are usually too narrow, and its spin splittings have had only one test against measurement (Sakano et al., arXiv:1205.3005)."}, "notes": ["The bands, and so the gap, were made self-consistent with spin–orbit coupling, with no atom moved.", "The crystal has an inversion, which with time reversal keeps every level twofold, so no band's spins are split.", "Coordinates of k are in the reciprocal axes of the conventional cell.", "The remaining notes are on the crystal's structure and ground state.", "The gap in r²SCAN+rVV10 is typically 20 to 30% too narrow, by our tests."], "values": {"r²SCAN_gap_without_the_coupling_eV": 3.44, "r²SCAN_gap_with_the_coupling_eV": 3.44, "valence_top_at": "near k = (0.58, 0, 0.08)", "conduction_bottom_at": "Γ", "valence_spin_splitting_meV": 0, "valence_spin_splitting_coefficient_α_eV_Å": 0, "conduction_spin_splitting_meV": 0, "conduction_spin_splitting_coefficient_α_eV_Å": 0}, "structure": {"origin_choice": 2, "cell": {"a": 6.179, "b": 14.11, "c": 24.697}, "sites": [["Cs", "16g", 0.125, 0.125, 0.4462], ["Cd", "8a", 0.125, 0.125, 0.125], ["Zr", "8b", 0.125, 0.125, 0.625], ["S", "32h", 0.1069, 0.276, 0.9294]], "relaxed_in": "r²SCAN+rVV10", "starting_structure": "a calculated one from the Alexandria database"}, "ground_state": {"method": "r²SCAN+rVV10", "program": "dft", "energy_above_hull_meV_per_atom": 77, "magnetic_order": "none"}, "notes_on_the_results": {"notes": ["Without the coupling, neither edge is a threefold level that lies clear of the other bands, so no split-off energy is given."]}, "run_times": {"this_property": ["r²SCAN single point, 2 runs (16 atoms): 11 s (20 k-points) and 22 s (80 k-points) on 4 vCPUs (Intel Xeon).", "r²SCAN single point with band energies, 2 runs (16 atoms, 20 k-points): 7 s (bands at 26 k-points) and 14 s (bands at 45 k-points) on 16 vCPUs (Intel Xeon).", "r²SCAN+SOC single point with band energies (16 atoms, 20 k-points, with a search for the band edges over many further k-points): 28 s on 16 vCPUs (Intel Xeon).", "Together these used 15 vCPU-minutes."]}}